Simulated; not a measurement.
{"material": "amorphous Be₂Ta₂O₇ on 4H-SiC", "family": "amorphous insulators on GaN and silicon carbide", "design": {"channel": "4H-SiC", "host": "Be", "guest": "Ta", "share": 0.5, "nitrogen": 0}, "what": "one periodic stack of amorphous Be₂Ta₂O₇ and 4H-SiC(0001), with two interfaces", "formula": "Be20Ta20C120H24O82Si120", "method": "Quenched from the melt with the learned potential PET-MAD, and partly relaxed in r²SCAN with the channel's inner planes held. The barriers use this stack's line-up, HSE06 edges for the channel, and dielectric-dependent PBE0 edges for the vibrating glass. The channel is two mirrored halves, whose backs are capped with hydrogen and face each other across a gap.", "check_against_measurements": {"summary": "Barriers for holes were compared with 18 photoemission values from three groups, mostly of simple oxides on GaN. A change of insulator within one group's values was 0.63 eV off, against 1.03 eV for predicting no change, but among the metal oxides alone it was hardly better than predicting no change. Barriers for electrons failed the same check (1.6 eV off, no better than no change), and oxynitrides, the interface's own dipole and the other properties are unchecked.", "properties": {"barrier for holes": {"bar": "missed, with an error in a change of 0.63 eV, where 0.5 was allowed and predicting no change gives 1.03", "least_change_taken_as_resolved": "0.65 eV"}}, "failed": {"barrier for electrons": "an error in a change of 1.63 eV, against a bar of 0.50 and 1.60 for predicting no change"}}, "known_limit": "Against 12 measured cases on GaN and SiC, ten of this method's conduction edges were within about 0.8 eV, as often high as low. MgO's was about 3 eV too low, and that of an oxide of Al and Ti 1.5 eV too high. So a change in the barrier for electrons between insulators was no better than predicting none.", "caveats": ["By our own rule, a cell is partly crystallised if its cations' strongest Bragg peak is over half a perfect crystal's. Glassy ones have 0.15 to 0.4 of it, and some lie between.", "The hybrid's gaps of these glasses can miss those of real films by about 2 eV either way. Silica's is 9.9 eV against a measured 8.9 (Afanas'ev and Stesmans, 2000), and MgO's barriers on GaN are 2.3 eV for holes and 0.1 for electrons, against a measured 1.2 and 2.8 (Supardan and colleagues, 2019)."], "quench_ps": 14.4, "partly_crystallised": false, "strongest_bragg_peak_of_the_cations": 0.248, "barriers_ev": {"electrons": 0.254, "holes": 2.808}, "r2scan_gap_at_one_k_point_ev": 2.229, "largest_force_left_ev_angstrom": 0.07, "structure_from_learned_potential": {"lattice_angstrom": [[9.228, 5.328, 0.0], [-9.228, 5.328, 0.0], [0.0, 0.0, 44.324]], "sites_fractional": [["Si", 0.0016, 0.5068, 0.6186], ["Si", 0.1619, 0.8367, 0.618], ["Si", 0.0004, 0.0063, 0.6165], ["Si", 0.1616, 0.3395, 0.6188], ["Si", 0.3293, 0.6738, 0.6202], ["Si", 0.3297, 0.1701, 0.6169], ["Si", 0.4902, 0.4994, 0.6193], ["Si", 0.6665, 0.839, 0.6187], ["Si", 0.4981, 0.0049, 0.6181], ["Si", 0.6605, 0.3333, 0.6185], ["Si", 0.8304, 0.6718, 0.6194], ["Si", 0.8272, 0.1666, 0.6185], ["C", 0.1653, 0.6718, 0.6035], ["C", 0.3307, 0.003, 0.604], ["C", 0.1663, 0.174, 0.6034], ["C", 0.3298, 0.5062, 0.6048], ["C", 0.4985, 0.8372, 0.605], ["C", 0.4966, 0.3372, 0.6041], ["C", 0.6614, 0.6675, 0.6058], ["C", 0.832, 0.0029, 0.6036], ["C", 0.6634, 0.1696, 0.6034], ["C", 0.8306, 0.5034, 0.6061], ["C", 0.9957, 0.8358, 0.6037], ["C", 0.9941, 0.3357, 0.6043], ["Si", 0.1668, 0.6674, 0.5616], ["Si", 0.333, 0.0002, 0.5615], ["Si", 0.1668, 0.1684, 0.5612], ["Si", 0.3327, 0.5014, 0.5621], ["Si", 0.4995, 0.8338, 0.562], ["Si", 0.4993, 0.3341, 0.5615], ["Si", 0.6655, 0.6666, 0.5622], ["Si", 0.833, 0.0005, 0.5614], ["Si", 0.6662, 0.1672, 0.5614], ["Si", 0.833, 0.5006, 0.5623], ["Si", 0.999, 0.8331, 0.5614], ["Si", 0.9988, 0.3337, 0.5618], ["C", 0.1667, 0.5, 0.5474], ["C", 0.3333, 0.8333, 0.5474], ["C", 0.1667, 1.0, 0.5474], ["C", 0.3333, 0.3333, 0.5474], ["C", 0.5, 0.6667, 0.5474], ["C", 0.5, 0.1667, 0.5474], ["C", 0.6667, 0.5, 0.5474], ["C", 0.8333, 0.8333, 0.5474], ["C", 0.6667, 1.0, 0.5474], ["C", 0.8333, 0.3333, 0.5474], ["C", 0.0, 0.6667, 0.5474], ["C", 0.0, 0.1667, 0.5474], ["Si", 0.1667, 0.5, 0.5047], ["Si", 0.3333, 0.8333, 0.5047], ["Si", 0.1667, 1.0, 0.5047], ["Si", 0.3333, 0.3333, 0.5047], ["Si", 0.5, 0.6667, 0.5047], ["Si", 0.5, 0.1667, 0.5047], ["Si", 0.6667, 0.5, 0.5047], ["Si", 0.8333, 0.8333, 0.5047], ["Si", 0.6667, 1.0, 0.5047], ["Si", 0.8333, 0.3333, 0.5047], ["Si", 0.0, 0.6667, 0.5047], ["Si", 0.0, 0.1667, 0.5047], ["C", 0.1667, 0.6667, 0.4904], ["C", 0.3333, 0.0, 0.4904], ["C", 0.1667, 0.1667, 0.4904], ["C", 0.3333, 0.5, 0.4904], ["C", 0.5, 0.8333, 0.4904], ["C", 0.5, 0.3333, 0.4904], ["C", 0.6667, 0.6667, 0.4904], ["C", 0.8333, 0.0, 0.4904], ["C", 0.6667, 0.1667, 0.4904], ["C", 0.8333, 0.5, 0.4904], ["C", 0.0, 0.8333, 0.4904], ["C", 0.0, 0.3333, 0.4904], ["Si", 0.1667, 0.6667, 0.4478], ["Si", 0.3333, 0.0, 0.4478], ["Si", 0.1667, 0.1667, 0.4478], ["Si", 0.3333, 0.5, 0.4478], ["Si", 0.5, 0.8333, 0.4478], ["Si", 0.5, 0.3333, 0.4478], ["Si", 0.6667, 0.6667, 0.4478], ["Si", 0.8333, 0.0, 0.4478], ["Si", 0.6667, 0.1667, 0.4478], ["Si", 0.8333, 0.5, 0.4478], ["Si", 0.0, 0.8333, 0.4478], ["Si", 0.0, 0.3333, 0.4478], ["C", 1.0, 0.5, 0.4338], ["C", 0.1667, 0.8333, 0.4338], ["C", 0.0, 0.0, 0.4338], ["C", 0.1667, 0.3333, 0.4338], ["C", 0.3333, 0.6667, 0.4338], ["C", 0.3333, 0.1667, 0.4338], ["C", 0.5, 0.5, 0.4338], ["C", 0.6667, 0.8333, 0.4338], ["C", 0.5, 1.0, 0.4338], ["C", 0.6667, 0.3333, 0.4338], ["C", 0.8333, 0.6667, 0.4338], ["C", 0.8333, 0.1667, 0.4338], ["Si", 1.0, 0.5, 0.391], ["Si", 0.1667, 0.8333, 0.391], ["Si", 0.0, 0.0, 0.391], ["Si", 0.1667, 0.3333, 0.391], ["Si", 0.3333, 0.6667, 0.391], ["Si", 0.3333, 0.1667, 0.391], ["Si", 0.5, 0.5, 0.391], ["Si", 0.6667, 0.8333, 0.391], ["Si", 0.5, 1.0, 0.391], ["Si", 0.6667, 0.3333, 0.391], ["Si", 0.8333, 0.6667, 0.391], ["Si", 0.8333, 0.1667, 0.391], ["C", 0.1667, 0.6667, 0.3768], ["C", 0.3333, 0.0, 0.3768], ["C", 0.1667, 0.1667, 0.3768], ["C", 0.3333, 0.5, 0.3768], ["C", 0.5, 0.8333, 0.3768], ["C", 0.5, 0.3333, 0.3768], ["C", 0.6667, 0.6667, 0.3768], ["C", 0.8333, 0.0, 0.3768], ["C", 0.6667, 0.1667, 0.3768], ["C", 0.8333, 0.5, 0.3768], ["C", 0.0, 0.8333, 0.3768], ["C", 0.0, 0.3333, 0.3768], ["H", 0.1667, 0.6667, 0.3527], ["H", 0.3333, 0.0, 0.3527], ["H", 0.1667, 0.1667, 0.3527], ["H", 0.3333, 0.5, 0.3527], ["H", 0.5, 0.8333, 0.3527], ["H", 0.5, 0.3333, 0.3527], ["H", 0.6667, 0.6667, 0.3527], ["H", 0.8333, 0.0, 0.3527], ["H", 0.6667, 0.1667, 0.3527], ["H", 0.8333, 0.5, 0.3527], ["H", 0.0, 0.8333, 0.3527], ["H", 0.0, 0.3333, 0.3527], ["Si", 0.001, 0.4989, 0.0007], ["Si", 0.1731, 0.8513, 0.0023], ["Si", 0.0037, 0.0106, 0.9996], ["Si", 0.1771, 0.3406, 0.9991], ["Si", 0.3321, 0.6749, 0.9995], ["Si", 0.3384, 0.176, 0.9996], ["Si", 0.508, 0.51, 0.9989], ["Si", 0.678, 0.8335, 0.9982], ["Si", 0.4985, 0.0032, 0.9989], ["Si", 0.6708, 0.338, 1.0], ["Si", 0.8547, 0.6739, 0.9989], ["Si", 0.8328, 0.1686, 0.9998], ["C", 0.1648, 0.6735, 0.014], ["C", 0.34, 0.0104, 0.0154], ["C", 0.1721, 0.174, 0.0142], ["C", 0.3397, 0.5099, 0.0135], ["C", 0.5061, 0.8376, 0.0121], ["C", 0.5047, 0.3417, 0.0133], ["C", 0.6782, 0.6688, 0.0131], ["C", 0.8342, 0.004, 0.014], ["C", 0.6661, 0.1688, 0.0138], ["C", 0.8375, 0.5013, 0.0146], ["C", 0.0054, 0.8446, 0.0152], ["C", 0.0048, 0.3346, 0.0132], ["Si", 0.1659, 0.6676, 0.0568], ["Si", 0.3346, 0.002, 0.0573], ["Si", 0.1676, 0.1679, 0.0566], ["Si", 0.3347, 0.5019, 0.0563], ["Si", 0.5016, 0.8342, 0.0558], ["Si", 0.5007, 0.335, 0.0563], ["Si", 0.6688, 0.6667, 0.0561], ["Si", 0.833, 0.0004, 0.0565], ["Si", 0.666, 0.1664, 0.0565], ["Si", 0.8338, 0.5002, 0.0569], ["Si", 0.0004, 0.8352, 0.0571], ["Si", 0.001, 0.3332, 0.0564], ["C", 0.1667, 0.5, 0.0709], ["C", 0.3333, 0.8333, 0.0709], ["C", 0.1667, 1.0, 0.0709], ["C", 0.3333, 0.3333, 0.0709], ["C", 0.5, 0.6667, 0.0709], ["C", 0.5, 0.1667, 0.0709], ["C", 0.6667, 0.5, 0.0709], ["C", 0.8333, 0.8333, 0.0709], ["C", 0.6667, 1.0, 0.0709], ["C", 0.8333, 0.3333, 0.0709], ["C", 0.0, 0.6667, 0.0709], ["C", 0.0, 0.1667, 0.0709], ["Si", 0.1667, 0.5, 0.1136], ["Si", 0.3333, 0.8333, 0.1136], ["Si", 0.1667, 1.0, 0.1136], ["Si", 0.3333, 0.3333, 0.1136], ["Si", 0.5, 0.6667, 0.1136], ["Si", 0.5, 0.1667, 0.1136], ["Si", 0.6667, 0.5, 0.1136], ["Si", 0.8333, 0.8333, 0.1136], ["Si", 0.6667, 1.0, 0.1136], ["Si", 0.8333, 0.3333, 0.1136], ["Si", 0.0, 0.6667, 0.1136], ["Si", 0.0, 0.1667, 0.1136], ["C", 0.1667, 0.6667, 0.1278], ["C", 0.3333, 0.0, 0.1278], ["C", 0.1667, 0.1667, 0.1278], ["C", 0.3333, 0.5, 0.1278], ["C", 0.5, 0.8333, 0.1278], ["C", 0.5, 0.3333, 0.1278], ["C", 0.6667, 0.6667, 0.1278], ["C", 0.8333, 0.0, 0.1278], ["C", 0.6667, 0.1667, 0.1278], ["C", 0.8333, 0.5, 0.1278], ["C", 0.0, 0.8333, 0.1278], ["C", 0.0, 0.3333, 0.1278], ["Si", 0.1667, 0.6667, 0.1704], ["Si", 0.3333, 0.0, 0.1704], ["Si", 0.1667, 0.1667, 0.1704], ["Si", 0.3333, 0.5, 0.1704], ["Si", 0.5, 0.8333, 0.1704], ["Si", 0.5, 0.3333, 0.1704], ["Si", 0.6667, 0.6667, 0.1704], ["Si", 0.8333, 0.0, 0.1704], ["Si", 0.6667, 0.1667, 0.1704], ["Si", 0.8333, 0.5, 0.1704], ["Si", 0.0, 0.8333, 0.1704], ["Si", 0.0, 0.3333, 0.1704], ["C", 1.0, 0.5, 0.1845], ["C", 0.1667, 0.8333, 0.1845], ["C", 0.0, 0.0, 0.1845], ["C", 0.1667, 0.3333, 0.1845], ["C", 0.3333, 0.6667, 0.1845], ["C", 0.3333, 0.1667, 0.1845], ["C", 0.5, 0.5, 0.1845], ["C", 0.6667, 0.8333, 0.1845], ["C", 0.5, 1.0, 0.1845], ["C", 0.6667, 0.3333, 0.1845], ["C", 0.8333, 0.6667, 0.1845], ["C", 0.8333, 0.1667, 0.1845], ["Si", 1.0, 0.5, 0.2272], ["Si", 0.1667, 0.8333, 0.2272], ["Si", 0.0, 0.0, 0.2272], ["Si", 0.1667, 0.3333, 0.2272], ["Si", 0.3333, 0.6667, 0.2272], ["Si", 0.3333, 0.1667, 0.2272], ["Si", 0.5, 0.5, 0.2272], ["Si", 0.6667, 0.8333, 0.2272], ["Si", 0.5, 1.0, 0.2272], ["Si", 0.6667, 0.3333, 0.2272], ["Si", 0.8333, 0.6667, 0.2272], ["Si", 0.8333, 0.1667, 0.2272], ["C", 0.1667, 0.6667, 0.2414], ["C", 0.3333, 0.0, 0.2414], ["C", 0.1667, 0.1667, 0.2414], ["C", 0.3333, 0.5, 0.2414], ["C", 0.5, 0.8333, 0.2414], ["C", 0.5, 0.3333, 0.2414], ["C", 0.6667, 0.6667, 0.2414], ["C", 0.8333, 0.0, 0.2414], ["C", 0.6667, 0.1667, 0.2414], ["C", 0.8333, 0.5, 0.2414], ["C", 0.0, 0.8333, 0.2414], ["C", 0.0, 0.3333, 0.2414], ["H", 0.1667, 0.6667, 0.2656], ["H", 0.3333, 0.0, 0.2656], ["H", 0.1667, 0.1667, 0.2656], ["H", 0.3333, 0.5, 0.2656], ["H", 0.5, 0.8333, 0.2656], ["H", 0.5, 0.3333, 0.2656], ["H", 0.6667, 0.6667, 0.2656], ["H", 0.8333, 0.0, 0.2656], ["H", 0.6667, 0.1667, 0.2656], ["H", 0.8333, 0.5, 0.2656], ["H", 0.0, 0.8333, 0.2656], ["H", 0.0, 0.3333, 0.2656], ["O", 0.8064, 0.1474, 0.6547], ["O", 0.4897, 0.3342, 0.8104], ["O", 0.2561, 0.5295, 0.8032], ["Be", 0.1782, 0.7365, 0.7347], ["O", 0.0018, 0.4938, 0.9627], ["O", 0.8874, 0.6892, 0.8029], ["Ta", 0.4385, 0.4691, 0.6991], ["Be", 0.4104, 0.8342, 0.9435], ["O", 0.8265, 0.0228, 0.7124], ["Ta", 0.8667, 0.6164, 0.7629], ["Ta", 0.486, 0.3174, 0.7683], ["O", 0.9133, 0.6803, 0.9643], ["Be", 0.6891, 0.9842, 0.9199], ["Be", 0.589, 0.0916, 0.8791], ["O", 0.3079, 0.6918, 0.9635], ["O", 0.2914, 0.1308, 0.7661], ["O", 0.5805, 0.2136, 0.8616], ["Be", 0.9057, 0.9242, 0.8851], ["Ta", 0.1858, 0.0645, 0.8892], ["Ta", 0.1306, 0.5353, 0.8321], ["O", 0.3261, 0.1626, 0.6543], ["O", 0.8681, 0.7842, 0.8627], ["O", 0.6927, 0.1339, 0.8105], ["Be", 0.3104, 0.9054, 0.8916], ["O", 0.989, 0.0499, 0.7583], ["Be", 0.8277, 0.9456, 0.745], ["O", 0.4637, 0.9907, 0.9618], ["O", 0.302, 0.2027, 0.8581], ["O", 0.6743, 0.8543, 0.6555], ["O", 0.8416, 0.2119, 0.7565], ["O", 0.8646, 0.5954, 0.7162], ["Ta", 0.7931, 0.2967, 0.9332], ["O", 0.0864, 0.8028, 0.7535], ["Be", 0.0565, 0.403, 0.6701], ["O", 0.4597, 0.9317, 0.8757], ["O", 0.8269, 0.6817, 0.6569], ["O", 0.0956, 0.9483, 0.812], ["O", 0.3168, 0.0394, 0.7025], ["O", 0.1813, 0.2339, 0.9085], ["O", 0.8266, 0.1841, 0.8605], ["O", 0.9725, 0.5782, 0.8537], ["O", 0.5067, 0.0183, 0.6554], ["O", 0.9577, 0.3655, 0.8119], ["O", 0.6861, 0.3387, 0.9631], ["O", 0.2024, 0.7143, 0.7027], ["Ta", 0.9909, 0.2231, 0.8819], ["Ta", 0.5034, 0.1722, 0.6845], ["Be", 0.6511, 0.4866, 0.9035], ["O", 0.6142, 0.6317, 0.7038], ["O", 0.7, 0.8142, 0.9624], ["O", 0.5128, 0.5221, 0.9608], ["Ta", 0.4372, 0.7385, 0.8869], ["O", 0.6874, 0.6448, 0.9124], ["Be", 0.3489, 0.7127, 0.6943], ["O", 0.109, 0.3698, 0.7582], ["O", 0.8201, 0.1762, 0.9631], ["O", 0.1747, 0.8942, 0.8669], ["O", 0.1511, 0.3501, 0.6549], ["O", 0.0012, 0.0248, 0.9641], ["O", 0.6336, 0.1377, 0.7052], ["O", 0.3821, 0.4023, 0.7463], ["Be", 0.9523, 0.361, 0.7754], ["Ta", 0.502, 0.3252, 0.8544], ["O", 0.9369, 0.4961, 0.7656], ["O", 0.0222, 0.0182, 0.6528], ["Ta", 0.0943, 0.6881, 0.9444], ["O", 0.3465, 0.1774, 0.9628], ["O", 0.48, 0.3625, 0.9047], ["O", 0.0015, 0.8911, 0.7045], ["O", 0.7693, 0.4283, 0.9051], ["Be", 0.16, 0.6964, 0.6691], ["O", 0.5074, 0.8428, 0.7017], ["Ta", 0.1108, 0.9794, 0.7713], ["O", 0.5866, 0.7389, 0.8677], ["Ta", 0.6226, 0.0637, 0.774], ["O", 0.9913, 0.3412, 0.7007], ["O", 0.1149, 0.3763, 0.8584], ["O", 0.3247, 0.0435, 0.9124], ["Ta", 0.0104, 0.7698, 0.8387], ["O", 0.6652, 0.4923, 0.7633], ["O", 0.0287, 0.5234, 0.6555], ["Be", 0.2877, 0.7894, 0.7887], ["O", 0.6457, 0.5171, 0.8632], ["O", 0.69, 0.927, 0.7636], ["O", 0.258, 0.693, 0.7585], ["O", 0.503, 0.6524, 0.7717], ["O", 0.3595, 0.5477, 0.9101], ["Ta", 0.1572, 0.0492, 0.6845], ["O", 0.4626, 0.4808, 0.6565], ["Be", 0.6928, 0.6767, 0.8759], ["Ta", 0.9924, 0.2232, 0.7292], ["O", 0.2799, 0.7873, 0.9175], ["O", 0.7922, 0.7774, 0.7458], ["O", 0.2118, 0.3575, 0.9629], ["O", 0.3137, 0.6858, 0.6567], ["O", 0.016, 0.0657, 0.8658], ["O", 0.2729, 0.6504, 0.8611], ["O", 0.1884, 0.8788, 0.9647], ["Be", 0.9315, 0.971, 0.9345], ["O", 0.4969, 0.3264, 0.7064], ["O", 0.3301, 0.5592, 0.7128], ["O", 0.5414, 0.8429, 0.9239], ["O", 0.5696, 0.2042, 0.7596], ["O", 0.9681, 0.3347, 0.9135], ["Ta", 0.3119, 0.5445, 0.7608], ["O", 0.0076, 0.6562, 0.9088], ["O", 0.1526, 0.8307, 0.6546], ["O", 0.6333, 0.3138, 0.6549], ["O", 0.0161, 0.9286, 0.9113], ["O", 0.15, 0.1929, 0.7073], ["O", 0.669, 0.1236, 0.9116], ["Be", 0.344, 0.0401, 0.9488], ["Ta", 0.6699, 0.9926, 0.6845], ["Be", 0.8291, 0.2353, 0.828], ["O", 0.4335, 0.9287, 0.7847], ["Be", 0.9064, 0.5411, 0.8869], ["O", 0.8371, 0.002, 0.9095], ["Ta", 0.8223, 0.7196, 0.6983], ["Be", 0.6487, 0.7654, 0.762], ["O", 0.1623, 0.7224, 0.8134], ["Ta", 0.3448, 0.3904, 0.9299], ["Be", 0.6425, 0.6745, 0.9431]]}, "structure_after_r2scan": {"lattice_angstrom": [[9.228, 5.328, 0.0], [-9.228, 5.328, 0.0], [0.0, 0.0, 44.324]], "sites_fractional": [["Si", 0.001, 0.5014, 0.6188], ["Si", 0.1617, 0.832, 0.6182], ["Si", 0.0, 0.0012, 0.6166], ["Si", 0.162, 0.3348, 0.6191], ["Si", 0.3296, 0.6688, 0.62], ["Si", 0.3296, 0.1652, 0.6171], ["Si", 0.4906, 0.4949, 0.6189], ["Si", 0.6661, 0.8335, 0.6181], ["Si", 0.4982, 0.9998, 0.6177], ["Si", 0.6602, 0.3286, 0.6186], ["Si", 0.8296, 0.6663, 0.6191], ["Si", 0.8265, 0.1613, 0.6186], ["C", 0.1647, 0.6675, 0.6038], ["C", 0.3303, 0.9985, 0.6042], ["C", 0.166, 0.1697, 0.6038], ["C", 0.3297, 0.5018, 0.6049], ["C", 0.4983, 0.8328, 0.6048], ["C", 0.4965, 0.3328, 0.6042], ["C", 0.6615, 0.6631, 0.6056], ["C", 0.8322, 0.9987, 0.6037], ["C", 0.6636, 0.1658, 0.6036], ["C", 0.8304, 0.4988, 0.6062], ["C", 0.9955, 0.8313, 0.6039], ["C", 0.994, 0.3312, 0.6047], ["Si", 0.1666, 0.6667, 0.5616], ["Si", 0.3328, 0.9994, 0.5615], ["Si", 0.1668, 0.1678, 0.5614], ["Si", 0.3326, 0.5006, 0.562], ["Si", 0.4994, 0.8329, 0.5618], ["Si", 0.4992, 0.3332, 0.5615], ["Si", 0.6655, 0.6658, 0.562], ["Si", 0.8332, 0.9999, 0.5614], ["Si", 0.6663, 0.1666, 0.5614], ["Si", 0.833, 0.4996, 0.5622], ["Si", 0.9989, 0.8323, 0.5614], ["Si", 0.9987, 0.3327, 0.5619], ["C", 0.1667, 0.5, 0.5474], ["C", 0.3333, 0.8333, 0.5474], ["C", 0.1667, 1.0, 0.5474], ["C", 0.3333, 0.3333, 0.5474], ["C", 0.5, 0.6667, 0.5474], ["C", 0.5, 0.1667, 0.5474], ["C", 0.6667, 0.5, 0.5474], ["C", 0.8333, 0.8333, 0.5474], ["C", 0.6667, 1.0, 0.5474], ["C", 0.8333, 0.3333, 0.5474], ["C", 0.0, 0.6667, 0.5474], ["C", 0.0, 0.1667, 0.5474], ["Si", 0.1667, 0.5, 0.5047], ["Si", 0.3333, 0.8333, 0.5047], ["Si", 0.1667, 1.0, 0.5047], ["Si", 0.3333, 0.3333, 0.5047], ["Si", 0.5, 0.6667, 0.5047], ["Si", 0.5, 0.1667, 0.5047], ["Si", 0.6667, 0.5, 0.5047], ["Si", 0.8333, 0.8333, 0.5047], ["Si", 0.6667, 1.0, 0.5047], ["Si", 0.8333, 0.3333, 0.5047], ["Si", 0.0, 0.6667, 0.5047], ["Si", 0.0, 0.1667, 0.5047], ["C", 0.1667, 0.6667, 0.4904], ["C", 0.3333, 0.0, 0.4904], ["C", 0.1667, 0.1667, 0.4904], ["C", 0.3333, 0.5, 0.4904], ["C", 0.5, 0.8333, 0.4904], ["C", 0.5, 0.3333, 0.4904], ["C", 0.6667, 0.6667, 0.4904], ["C", 0.8333, 0.0, 0.4904], ["C", 0.6667, 0.1667, 0.4904], ["C", 0.8333, 0.5, 0.4904], ["C", 0.0, 0.8333, 0.4904], ["C", 0.0, 0.3333, 0.4904], ["Si", 0.1667, 0.6667, 0.4478], ["Si", 0.3333, 0.0, 0.4478], ["Si", 0.1667, 0.1667, 0.4478], ["Si", 0.3333, 0.5, 0.4478], ["Si", 0.5, 0.8333, 0.4478], ["Si", 0.5, 0.3333, 0.4478], ["Si", 0.6667, 0.6667, 0.4478], ["Si", 0.8333, 0.0, 0.4478], ["Si", 0.6667, 0.1667, 0.4478], ["Si", 0.8333, 0.5, 0.4478], ["Si", 0.0, 0.8333, 0.4478], ["Si", 0.0, 0.3333, 0.4478], ["C", 1.0, 0.5, 0.4338], ["C", 0.1667, 0.8333, 0.4338], ["C", 0.0, 0.0, 0.4338], ["C", 0.1667, 0.3333, 0.4338], ["C", 0.3333, 0.6667, 0.4338], ["C", 0.3333, 0.1667, 0.4338], ["C", 0.5, 0.5, 0.4338], ["C", 0.6667, 0.8333, 0.4338], ["C", 0.5, 1.0, 0.4338], ["C", 0.6667, 0.3333, 0.4338], ["C", 0.8333, 0.6667, 0.4338], ["C", 0.8333, 0.1667, 0.4338], ["Si", 1.0, 0.5, 0.391], ["Si", 0.1667, 0.8333, 0.391], ["Si", 0.0, 0.0, 0.391], ["Si", 0.1667, 0.3333, 0.391], ["Si", 0.3333, 0.6667, 0.391], ["Si", 0.3333, 0.1667, 0.391], ["Si", 0.5, 0.5, 0.391], ["Si", 0.6667, 0.8333, 0.391], ["Si", 0.5, 1.0, 0.391], ["Si", 0.6667, 0.3333, 0.391], ["Si", 0.8333, 0.6667, 0.391], ["Si", 0.8333, 0.1667, 0.391], ["C", 0.1667, 0.6667, 0.3768], ["C", 0.3333, 0.0, 0.3768], ["C", 0.1667, 0.1667, 0.3768], ["C", 0.3333, 0.5, 0.3768], ["C", 0.5, 0.8333, 0.3768], ["C", 0.5, 0.3333, 0.3768], ["C", 0.6667, 0.6667, 0.3768], ["C", 0.8333, 0.0, 0.3768], ["C", 0.6667, 0.1667, 0.3768], ["C", 0.8333, 0.5, 0.3768], ["C", 0.0, 0.8333, 0.3768], ["C", 0.0, 0.3333, 0.3768], ["H", 0.1667, 0.6667, 0.3527], ["H", 0.3333, 0.0, 0.3527], ["H", 0.1667, 0.1667, 0.3527], ["H", 0.3333, 0.5, 0.3527], ["H", 0.5, 0.8333, 0.3527], ["H", 0.5, 0.3333, 0.3527], ["H", 0.6667, 0.6667, 0.3527], ["H", 0.8333, 0.0, 0.3527], ["H", 0.6667, 0.1667, 0.3527], ["H", 0.8333, 0.5, 0.3527], ["H", 0.0, 0.8333, 0.3527], ["H", 0.0, 0.3333, 0.3527], ["Si", 0.0006, 0.494, 0.001], ["Si", 0.1709, 0.8435, 0.0022], ["Si", 0.0022, 0.0044, 0.9997], ["Si", 0.1748, 0.334, 0.9997], ["Si", 0.331, 0.6681, 0.9999], ["Si", 0.3363, 0.169, 0.9995], ["Si", 0.5054, 0.5029, 0.9994], ["Si", 0.6761, 0.8271, 0.998], ["Si", 0.4966, 0.9958, 0.9988], ["Si", 0.6695, 0.3315, 0.9997], ["Si", 0.8513, 0.6682, 0.9991], ["Si", 0.8312, 0.1623, 0.0002], ["C", 0.1643, 0.668, 0.0143], ["C", 0.3381, 0.0042, 0.015], ["C", 0.1707, 0.168, 0.0142], ["C", 0.3379, 0.5038, 0.0137], ["C", 0.5054, 0.8321, 0.0121], ["C", 0.5033, 0.3353, 0.013], ["C", 0.6757, 0.6632, 0.0132], ["C", 0.833, 0.9982, 0.0139], ["C", 0.6646, 0.1632, 0.0137], ["C", 0.8358, 0.4962, 0.0143], ["C", 0.0037, 0.8388, 0.015], ["C", 0.0033, 0.3293, 0.0132], ["Si", 0.1656, 0.6668, 0.057], ["Si", 0.3342, 0.0011, 0.0571], ["Si", 0.1673, 0.1667, 0.0566], ["Si", 0.3344, 0.5008, 0.0565], ["Si", 0.5017, 0.8334, 0.0558], ["Si", 0.5005, 0.3337, 0.0563], ["Si", 0.6685, 0.6658, 0.0562], ["Si", 0.8325, 0.9992, 0.0564], ["Si", 0.6655, 0.1653, 0.0565], ["Si", 0.8333, 0.4993, 0.0568], ["Si", 0.0002, 0.8343, 0.057], ["Si", 0.0006, 0.3322, 0.0565], ["C", 0.1667, 0.5, 0.0709], ["C", 0.3333, 0.8333, 0.0709], ["C", 0.1667, 1.0, 0.0709], ["C", 0.3333, 0.3333, 0.0709], ["C", 0.5, 0.6667, 0.0709], ["C", 0.5, 0.1667, 0.0709], ["C", 0.6667, 0.5, 0.0709], ["C", 0.8333, 0.8333, 0.0709], ["C", 0.6667, 1.0, 0.0709], ["C", 0.8333, 0.3333, 0.0709], ["C", 0.0, 0.6667, 0.0709], ["C", 0.0, 0.1667, 0.0709], ["Si", 0.1667, 0.5, 0.1136], ["Si", 0.3333, 0.8333, 0.1136], ["Si", 0.1667, 1.0, 0.1136], ["Si", 0.3333, 0.3333, 0.1136], ["Si", 0.5, 0.6667, 0.1136], ["Si", 0.5, 0.1667, 0.1136], ["Si", 0.6667, 0.5, 0.1136], ["Si", 0.8333, 0.8333, 0.1136], ["Si", 0.6667, 1.0, 0.1136], ["Si", 0.8333, 0.3333, 0.1136], ["Si", 0.0, 0.6667, 0.1136], ["Si", 0.0, 0.1667, 0.1136], ["C", 0.1667, 0.6667, 0.1278], ["C", 0.3333, 0.0, 0.1278], ["C", 0.1667, 0.1667, 0.1278], ["C", 0.3333, 0.5, 0.1278], ["C", 0.5, 0.8333, 0.1278], ["C", 0.5, 0.3333, 0.1278], ["C", 0.6667, 0.6667, 0.1278], ["C", 0.8333, 0.0, 0.1278], ["C", 0.6667, 0.1667, 0.1278], ["C", 0.8333, 0.5, 0.1278], ["C", 0.0, 0.8333, 0.1278], ["C", 0.0, 0.3333, 0.1278], ["Si", 0.1667, 0.6667, 0.1704], ["Si", 0.3333, 0.0, 0.1704], ["Si", 0.1667, 0.1667, 0.1704], ["Si", 0.3333, 0.5, 0.1704], ["Si", 0.5, 0.8333, 0.1704], ["Si", 0.5, 0.3333, 0.1704], ["Si", 0.6667, 0.6667, 0.1704], ["Si", 0.8333, 0.0, 0.1704], ["Si", 0.6667, 0.1667, 0.1704], ["Si", 0.8333, 0.5, 0.1704], ["Si", 0.0, 0.8333, 0.1704], ["Si", 0.0, 0.3333, 0.1704], ["C", 1.0, 0.5, 0.1845], ["C", 0.1667, 0.8333, 0.1845], ["C", 0.0, 0.0, 0.1845], ["C", 0.1667, 0.3333, 0.1845], ["C", 0.3333, 0.6667, 0.1845], ["C", 0.3333, 0.1667, 0.1845], ["C", 0.5, 0.5, 0.1845], ["C", 0.6667, 0.8333, 0.1845], ["C", 0.5, 1.0, 0.1845], ["C", 0.6667, 0.3333, 0.1845], ["C", 0.8333, 0.6667, 0.1845], ["C", 0.8333, 0.1667, 0.1845], ["Si", 1.0, 0.5, 0.2272], ["Si", 0.1667, 0.8333, 0.2272], ["Si", 0.0, 0.0, 0.2272], ["Si", 0.1667, 0.3333, 0.2272], ["Si", 0.3333, 0.6667, 0.2272], ["Si", 0.3333, 0.1667, 0.2272], ["Si", 0.5, 0.5, 0.2272], ["Si", 0.6667, 0.8333, 0.2272], ["Si", 0.5, 1.0, 0.2272], ["Si", 0.6667, 0.3333, 0.2272], ["Si", 0.8333, 0.6667, 0.2272], ["Si", 0.8333, 0.1667, 0.2272], ["C", 0.1667, 0.6667, 0.2414], ["C", 0.3333, 0.0, 0.2414], ["C", 0.1667, 0.1667, 0.2414], ["C", 0.3333, 0.5, 0.2414], ["C", 0.5, 0.8333, 0.2414], ["C", 0.5, 0.3333, 0.2414], ["C", 0.6667, 0.6667, 0.2414], ["C", 0.8333, 0.0, 0.2414], ["C", 0.6667, 0.1667, 0.2414], ["C", 0.8333, 0.5, 0.2414], ["C", 0.0, 0.8333, 0.2414], ["C", 0.0, 0.3333, 0.2414], ["H", 0.1667, 0.6667, 0.2656], ["H", 0.3333, 0.0, 0.2656], ["H", 0.1667, 0.1667, 0.2656], ["H", 0.3333, 0.5, 0.2656], ["H", 0.5, 0.8333, 0.2656], ["H", 0.5, 0.3333, 0.2656], ["H", 0.6667, 0.6667, 0.2656], ["H", 0.8333, 0.0, 0.2656], ["H", 0.6667, 0.1667, 0.2656], ["H", 0.8333, 0.5, 0.2656], ["H", 0.0, 0.8333, 0.2656], ["H", 0.0, 0.3333, 0.2656], ["O", 0.8053, 0.1374, 0.655], ["O", 0.4801, 0.3064, 0.8094], ["O", 0.2525, 0.5048, 0.8035], ["Be", 0.1727, 0.7129, 0.7351], ["O", 0.0024, 0.4885, 0.9629], ["O", 0.88, 0.66, 0.8027], ["Ta", 0.4351, 0.4511, 0.6984], ["Be", 0.4009, 0.8159, 0.9435], ["O", 0.823, 0.0017, 0.7121], ["Ta", 0.8601, 0.587, 0.7628], ["Ta", 0.4774, 0.2898, 0.7673], ["O", 0.9079, 0.6734, 0.9639], ["Be", 0.6805, 0.9581, 0.9198], ["Be", 0.5707, 0.0633, 0.8795], ["O", 0.3065, 0.6794, 0.964], ["O", 0.2829, 0.1014, 0.7662], ["O", 0.5696, 0.1866, 0.8613], ["Be", 0.9004, 0.8985, 0.8859], ["Ta", 0.1792, 0.0434, 0.8892], ["Ta", 0.1242, 0.5086, 0.8319], ["O", 0.3266, 0.1534, 0.6548], ["O", 0.8602, 0.7583, 0.863], ["O", 0.6877, 0.1061, 0.8102], ["Be", 0.2996, 0.8801, 0.8914], ["O", 0.9831, 0.0262, 0.7582], ["Be", 0.8241, 0.9233, 0.7449], ["O", 0.4598, 0.9785, 0.9616], ["O", 0.2946, 0.183, 0.8582], ["O", 0.6718, 0.8431, 0.6551], ["O", 0.8372, 0.1852, 0.7565], ["O", 0.8584, 0.5721, 0.7161], ["Ta", 0.7779, 0.2706, 0.9326], ["O", 0.0792, 0.7743, 0.7538], ["Be", 0.0546, 0.3925, 0.6704], ["O", 0.4466, 0.9045, 0.8753], ["O", 0.8247, 0.6697, 0.6569], ["O", 0.0836, 0.92, 0.8116], ["O", 0.3196, 0.0247, 0.7021], ["O", 0.174, 0.2097, 0.9095], ["O", 0.8239, 0.1563, 0.8599], ["O", 0.9626, 0.5507, 0.8532], ["O", 0.5063, 0.0083, 0.6553], ["O", 0.9537, 0.3365, 0.8119], ["O", 0.6812, 0.3248, 0.9626], ["O", 0.2011, 0.6987, 0.7029], ["Ta", 0.9848, 0.199, 0.8825], ["Ta", 0.5054, 0.1613, 0.684], ["Be", 0.6408, 0.4625, 0.9036], ["O", 0.6103, 0.6128, 0.7048], ["O", 0.698, 0.8032, 0.962], ["O", 0.5098, 0.5095, 0.961], ["Ta", 0.4271, 0.7119, 0.8873], ["O", 0.6799, 0.6226, 0.9125], ["Be", 0.3483, 0.6988, 0.694], ["O", 0.1041, 0.3441, 0.7583], ["O", 0.8153, 0.164, 0.9632], ["O", 0.1653, 0.8707, 0.8667], ["O", 0.1528, 0.3437, 0.6553], ["O", 0.9998, 0.0159, 0.964], ["O", 0.6346, 0.126, 0.705], ["O", 0.3729, 0.3774, 0.7464], ["Be", 0.9479, 0.3317, 0.7752], ["Ta", 0.4941, 0.3007, 0.8535], ["O", 0.9303, 0.4669, 0.7659], ["O", 0.0212, 0.007, 0.6531], ["Ta", 0.0811, 0.6752, 0.9439], ["O", 0.343, 0.1672, 0.9623], ["O", 0.4728, 0.3381, 0.9054], ["O", 0.0007, 0.8686, 0.7051], ["O", 0.7579, 0.4037, 0.904], ["Be", 0.1617, 0.6863, 0.669], ["O", 0.506, 0.8301, 0.7016], ["Ta", 0.1013, 0.9515, 0.7708], ["O", 0.5781, 0.7162, 0.8678], ["Ta", 0.6177, 0.0368, 0.7737], ["O", 0.9912, 0.3242, 0.701], ["O", 0.1098, 0.3503, 0.8588], ["O", 0.3184, 0.0218, 0.9122], ["Ta", 0.0016, 0.7428, 0.8387], ["O", 0.6586, 0.4644, 0.7631], ["O", 0.0283, 0.5148, 0.6559], ["Be", 0.2828, 0.7616, 0.7889], ["O", 0.6329, 0.4929, 0.8631], ["O", 0.6857, 0.9008, 0.7631], ["O", 0.2503, 0.6663, 0.7587], ["O", 0.4988, 0.6285, 0.7718], ["O", 0.3537, 0.5234, 0.9106], ["Ta", 0.1554, 0.0246, 0.6838], ["O", 0.4645, 0.473, 0.6564], ["Be", 0.6822, 0.6524, 0.8761], ["Ta", 0.9897, 0.2005, 0.7284], ["O", 0.2694, 0.7656, 0.9175], ["O", 0.7904, 0.7543, 0.746], ["O", 0.2085, 0.3455, 0.9633], ["O", 0.3136, 0.6785, 0.6567], ["O", 0.0088, 0.0391, 0.8664], ["O", 0.2613, 0.6213, 0.862], ["O", 0.1854, 0.8671, 0.9643], ["Be", 0.926, 0.9509, 0.9353], ["O", 0.4965, 0.312, 0.7077], ["O", 0.3302, 0.5436, 0.7131], ["O", 0.5309, 0.8192, 0.9238], ["O", 0.5605, 0.1751, 0.7597], ["O", 0.9539, 0.3108, 0.913], ["Ta", 0.308, 0.5203, 0.7609], ["O", 0.9954, 0.6335, 0.9079], ["O", 0.1532, 0.8253, 0.6552], ["O", 0.6341, 0.3065, 0.6552], ["O", 0.0108, 0.9057, 0.9122], ["O", 0.1437, 0.1667, 0.7073], ["O", 0.6566, 0.0959, 0.9112], ["Be", 0.3381, 0.0243, 0.9489], ["Ta", 0.6686, 0.9793, 0.684], ["Be", 0.8249, 0.2054, 0.8275], ["O", 0.4303, 0.8997, 0.7851], ["Be", 0.8971, 0.5145, 0.8865], ["O", 0.83, 0.9781, 0.9099], ["Ta", 0.8191, 0.6997, 0.6985], ["Be", 0.6454, 0.7401, 0.7619], ["O", 0.1565, 0.6951, 0.8135], ["Ta", 0.3398, 0.3671, 0.9313], ["Be", 0.6371, 0.6583, 0.9432]]}, "definitions": "The barrier for holes is the channel's valence edge less the insulator's, and that for electrons is the insulator's conduction edge less the channel's. By our own rule, the glass's valence edge passes over one filled level for every 20 anions, which in oxides usually puts it 0.2 to 0.7 eV under the highest, and with nitrogen can put it further. Its conduction edge passes over up to as many empty levels that are spread over fewer than ten atoms.", "run_times": ["r²SCAN and HSE06 on the channel's crystal (8 atoms): 8 s on 16 vCPUs (Intel Xeon).", "melt, quench and vibrations of the glass with PET-MAD, 6 runs (110 atoms): 1,181 to 3,179 s each on 4 vCPUs (AMD EPYC, Intel Xeon).", "r²SCAN relaxation of the glass in the DFT code, 6 runs (110 atoms): 138 to 606 s each on 16 vCPUs (AMD EPYC, Intel Xeon).", "levels of the glass in the DFT code, once with HSE06 and twice with dielectric-dependent PBE0, 6 runs (110 atoms): 315 to 373 s each on 16 vCPUs (AMD EPYC, Intel Xeon).", "melt and quench of the insulator on the channel with PET-MAD, 10 runs (290 atoms): 1,152 to 1,842 s each on 16 vCPUs (AMD EPYC, Intel Xeon).", "r²SCAN relaxation of the stack in the DFT code, 10 runs (386 atoms): 238 to 728 s each on 16 vCPUs (Intel Xeon)."]}